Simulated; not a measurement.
{"formula": "LaTaO4", "space_group": "Cmc2_1", "property": "second-order optical susceptibility", "method": {"name": "r²SCAN perturbation theory to third order, for the electrons at low frequency with the ions held", "program": "The DFT code, with our own scripts for the figures over directions", "known_error": "In our tests on 17 crystals with gaps over 1.5 eV in r²SCAN, a main entry was typically 15% from the one measured with infrared light and at worst 3 times it, in NaNO₂, and small entries were far rougher."}, "notes": ["The response has local fields but no excitons, and keeps r²SCAN's own gap, which is about 3.9 eV on its k-mesh, though a mesh can miss the band edges.", "d is half of χ⁽²⁾, in Voigt's notation with x, y and z along a, b and c. Symmetry, and Kleinman's at low frequency, gives the entries that aren't listed, and all change sign in the inverted crystal.", "A powder's d is Kurtz and Perry's root mean square over orientations, which ignores phase matching. The largest d is a size, without its sign.", "Miller's ratio is the powder's d over the cube of the mean linear susceptibility.", "The values leave out spin–orbit coupling.", "The remaining notes are on the crystal's structure and ground state.", "In a wide-gap oxide of Ti, V, Nb, Ta, Mo or W, the gap in r²SCAN is typically 0 to 15% below the measured edge of absorption, by our tests."], "caution": "Some of these results are doubtful; see the notes after them.", "values": {"powder_d_pm_per_V": 3.12, "largest_d_with_pump_and_harmonic_polarised_alike_pm_per_V": 5.39, "light_polarised_for_that_d": "along c", "d_pm_per_V": {"d33": 5.39, "d31": 2.35, "d32": 0.5}, "refractive_indices_for_light_polarised": {"along a": 2.202, "along b": 2.139, "along c": 2.154}, "miller_ratio_pm_per_V": 0.062}, "structure": {"cell": {"a": 3.952, "b": 14.714, "c": 5.648}, "sites": [["La", "4a", 0, 0.1712, 0], ["Ta", "4a", 0, 0.4149, 0.047], ["O", "4a", 0, 0.0865, 0.5798], ["O", "4a", 0, 0.301, 0.2534], ["O", "4a", 0, 0.3368, 0.78], ["O", "4a", 0, 0.4693, 0.3898]], "relaxed_in": "r²SCAN", "starting_structure": "a measured one from the Crystallography Open Database"}, "ground_state": {"method": "r²SCAN", "program": "dft", "energy_above_hull_meV_per_atom": 0, "magnetic_order": "none"}, "notes_on_the_results": {"notes": ["The k-points, the basis and the real-space grids leave an error of up to about 18% of the largest entry of χ⁽²⁾. That is the program's own bound, whose part from the k-points was 2 to 25 times the true error in our tests."]}, "run_times": {"this_property": ["r²SCAN DFPT Raman tensors and χ⁽²⁾ with their ground state, 2 runs (12 atoms, 48 k-points): 9.1 min (48-point k-mesh for the field's response in a reduced basis) and 12 min (144-point k-mesh for the field's response in a reduced basis) on 16 vCPUs (AMD EPYC)."]}}